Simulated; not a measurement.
{"formula": "Na3ScF6", "space_group": "P2_1/c", "property": "point defect", "of": {"defect": "Mg on Na's site", "site": ["Na", "2a", 0, 0, 0]}, "method": {"name": "r²SCAN supercell at one k-point, searched from several starting structures in PBEsol, corrected for its size, and set against HSE06's band edges", "program": "VASP 6.6.1, with our DFT code for the band edges and the permittivity, and pydefect 0.10.1 for the correction"}, "notes": ["Only the nearest neighbours are listed, so longer bonds may be left out.", "The remaining notes are on the crystal's structure and ground state.", "The gap of a halide in r²SCAN is typically 25 to 35% too narrow, by our tests."], "caution": "Some of these results are doubtful; see the notes after them.", "structure": {"cell": {"a": 5.536, "b": 5.792, "c": 9.666, "beta": 123.73}, "sites": [["Na", "2a", 0, 0, 0], ["Na", "4e", 0.221, 0.0596, 0.7399], ["Sc", "2d", 0.5, 0, 0.5], ["F", "4e", 0.1474, 0.1792, 0.4455], ["F", "4e", 0.2483, 0.7137, 0.4198], ["F", "4e", 0.3966, 0.0682, 0.2681]], "relaxed_in": "r²SCAN", "starting_structure": "a measured one from the Crystallography Open Database"}, "values": {"stable_charges": null, "transition_levels": null, "formation_energy_with_fermi_level_at_valence_band_top_eV": null, "formation_energy_with_fermi_level_in_mid_gap_eV": null}, "ground_state": {"method": "r²SCAN", "program": "our DFT code", "energy_above_hull_meV_per_atom": 0, "magnetic_order": "none"}, "notes_on_the_results": {"notes": ["Charges from +1 to −3 were calculated, in a supercell of 80 atoms whose images lie 11.1 Å apart. There, at one mean-value k-point, away from Γ, VASP relaxed 23 defect structures with PBEsol, and then, with r²SCAN, the best at each charge that the defect held. A relaxation stops, often at its first step in the second functional, once it is predicted to gain under 4 meV more in the first or 8 meV in the second, and that gain is counted. One that runs out of steps may have up to 50 meV left. The size correction (after Kumagai and Oba) uses a static permittivity of 7 to 67 by axis. Of two sites it is on the one that is lowest at a charge of +1, by 0.36 eV in PBEsol. Its other charges were started only there, and on another site its levels may differ.", "The band edges are HSE06's, by our DFT code, 9.3 eV apart. Aligned by the mean electrostatic potential, HSE06's valence-band top lies 1.05 eV below r²SCAN's, and its conduction-band bottom 0.29 eV above r²SCAN's, whose gap is 7.99 eV with the supercell's settings. Unless it is said below, a deep level stays put while those edges move, so its depth changes by that edge's shift.", "The defect's levels aren't settled, since at a charge of 0, −2 and −3 a run didn't finish or didn't settle.", "The study goes on without counting those runs of the defect, so none of the numbers below is settled. That leaves no calculated state at a charge of −2 and −3, though one there may be stable. It may lie far lower, so any formation energy below may be far too high, and any charge beyond those that were calculated is a guess. As the Fermi level rises through the gap, the defect's charge goes from +1 to 0. (+1/0) lies 6.85 eV above the valence-band top and 2.48 eV below the conduction-band bottom: its electron traps itself on a single Sc (one with 6 F neighbours). That comes from the closed shell's own orbital, counted from the band edge, which avoids the self-interaction that spreads such a carrier. This level moves with that edge, so HSE06's shift is no part of its depth. A missing state could only deepen the donor level.", "At a charge of +1, it has 6 F at 2.02 to 2.05 Å, where Na had 6 F at 2.21 to 2.32 Å. At a charge of 0 the defect has the trapped electron. 93% of its orbital is on one Sc. The Sc's 6 bonds to F, of 2.00 to 2.11 Å, lengthen by between 0.09 and 0.17 Å.", "Formation energy, not settled: −2.58 eV with the Fermi level in mid-gap (−7.25 eV at the valence-band top and −0.40 eV at the conduction-band bottom), under the conditions of growth that favour the defect most, with chemical potentials, counted from the elements at 0 K, of −0.10 eV for Mg and −0.27 eV for Na, in equilibrium with elemental Sc, solid NaScF₄ and solid NaMgF₃ from the Materials Project. Where the energy is below zero, the defect would form until it had moved the Fermi level.", "At a charge of 0 the defect can capture a hole from the valence-band top, which frees 6.85 eV. Its luminescence isn't settled, since its levels aren't, so these numbers are only for information. The atoms then move, by 2.7 amu^½ Å in mass-weighted distance, and give 1.88 eV to phonons, so the emission peaks at 4.97 eV. Of that relaxation, 0.70 eV is the correction for the cell's size, mostly for the ions' polarisation beyond it. The motion and its forces are only those within the cell. By the forces that set off that motion, the phonons' mean energy is 52 meV, and so the Huang–Rhys factor is 36. That makes the band 0.73 eV wide at half its height in the cold, and 0.84 eV at 300 K. The two states' parabolas cross 3.3 eV up, which is the classical barrier to capture without light. Any error in HSE06's gap passes into these energies.", "At a charge of 0, −2 and −3 at least one starting structure didn't settle, or rearranged the whole cell, and is left out."], "on_the_method": {"known_error": "Twenty donors' levels were 0.15 eV from measured ones on average, but the seven deeper than 0.1 eV were 0.4 off and the worst 1.4; formation energies were 0.5 eV off for Schottky and Frenkel pairs, nearly all in halides, and a like calculation of neutral oxygen vacancies was 0.8 eV off."}}, "run_times": {"this_property": ["Our DFT code, r²SCAN single point (20 atoms, 36 k-points): 8 s on 4 vCPUs (AMD EPYC).", "Our DFT code, HSE06 single point with band energies (20 atoms, 24 k-points, bands at 8 k-points): 95 s on 16 vCPUs (AMD EPYC).", "Our DFT code, r²SCAN single point with band energies (20 atoms, 72 k-points, bands at 4 k-points): 17 s on 4 vCPUs (AMD EPYC).", "Our DFT code, r²SCAN DFPT Γ-point phonons, permittivity and Born charges with their ground state (20 atoms, 36 k-points, further k-points of its own for the field's response): 33 s on 16 vCPUs (AMD EPYC).", "pydefect, finite-size charge corrections, 19 runs: 2 to 4 s each on 4 vCPUs, summing to 43 s.", "Its runs, timed or not, include those on the perfect crystal, and any on an element, but not those behind its hull of competing phases."]}}